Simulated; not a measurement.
{"formula": "Ag2Sn3Se4", "space_group": "C2/m", "property": "band gap under pressure", "method": {"name": "r²SCAN+rVV10, from cells of slightly less and more volume with the shape and atoms relaxed, at 0 K", "program": "dft", "known_error": "In our tests of r²SCAN on nine mostly stiff crystals without moments, the gap's dE/d ln V was on average 1.0 eV from the measured one and its dE/dP 7 meV per GPa, though a soft crystal's error per GPa can be many times that."}, "notes": ["The slopes leave out spin–orbit coupling, which can change them.", "The remaining notes are on the crystal's structure and ground state.", "r²SCAN+rVV10 puts Cu's and Ag's filled d levels too high, so such a compound's gap is typically 0.6 to 1.1 eV too narrow, and can close."], "values": {"gap_slope_with_pressure_meV_per_GPa": -101, "gap_slope_with_log_volume_eV": 4.09, "least_direct_gap_slope_with_log_volume_eV": 3.42, "hydrostatic_bulk_modulus_GPa": 40.3}, "structure": {"cell": {"a": 13.814, "b": 4.287, "c": 9.488, "beta": 127.76}, "sites": [["Ag", "4i", 0.3123, 0, 0.6225], ["Sn", "2a", 0, 0, 0], ["Sn", "4i", 0.3775, 0, 0.2548], ["Se", "4i", 0.0627, 0, 0.3623], ["Se", "4i", 0.317, 0, 0.9146]], "relaxed_in": "r²SCAN+rVV10", "starting_structure": "a calculated one from the Alexandria database"}, "ground_state": {"method": "r²SCAN+rVV10", "program": "dft", "energy_above_hull_meV_per_atom": 73, "band_gap_eV": 0.35, "band_gap_with_spin_orbit_eV": 0.33, "magnetic_order": "none"}, "notes_on_the_results": {"notes": ["With 1% less and more volume (steps of 0.01 in ln V), and the shape and atoms relaxed, the pressure changes by +0.42 and −0.39 GPa, which is a bulk modulus of 40.3 GPa. Each 1% of volume changes a by 0.25%, b by 0.25% and c by 0.54%, and the angles too.", "The r²SCAN+rVV10 gap changes by −41 meV when squeezed and by +41 meV when stretched, so dE/d ln V is 4.09 eV and dE/dP is −101.4 meV per GPa.", "The least direct gap changes by −33 meV when squeezed and by +35 meV when stretched, so its dE/d ln V is 3.42 eV and its dE/dP is −84.9 meV per GPa."]}, "run_times": {"this_property": ["r²SCAN+rVV10 relaxation in a fixed cell, 7 runs (9 atoms, 200 k-points): from 9 s (1 step) to 24 s (4 steps) on 16 vCPUs (AMD EPYC), summing to 2.0 min.", "r²SCAN+rVV10 single point with band energies, 3 runs (9 atoms, 120 k-points, bands at 63 k-points): 9 s each on 16 vCPUs (AMD EPYC), summing to 27 s.", "Together these used 40 vCPU-minutes."]}}